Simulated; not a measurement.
{"formula": "NbCo4Ga", "space_group": "F-43m", "property": "magnetocrystalline anisotropy and orbital moments", "method": {"name": "r²SCAN with spin–orbit coupling, by second variation with a local stand-in for r²SCAN's exchange–correlation kernel in the spins' response", "program": "dft", "known_error": "We haven't tested its orbital moments against measurements."}, "notes": ["Orbital moments are means over a site's atoms, within atomic spheres, in second variation, and positive where parallel to the atom's spin.", "The finest k-mesh has 512 points, with 53 empty bands and a smearing of 0.1 eV.", "The remaining notes are on the crystal's structure and ground state.", "r²SCAN puts the magnetic metals Cr, Fe and Co too low in energy beside many of their compounds, so one that has been made can seem unstable, most of all where that element is among its competing phases.", "r²SCAN can give a metal moments that are too large, or that the real one lacks, and can choose the wrong order."], "structure": {"cell": {"a": 6.693}, "sites": [["Nb", "4a", 0, 0, 0], ["Co", "16e", 0.6251, 0.6251, 0.6251], ["Ga", "4c", 0.25, 0.25, 0.25]], "relaxed_in": "r²SCAN", "starting_structure": "a calculated one from the Alexandria database"}, "values": {"anisotropy_constant_MJ_per_m3": null, "spin_magnetisation_T": 0.93, "orbital_moments_μB": {"spins along a": {"Nb": -0.015, "Co": 0.074}}}, "ground_state": {"method": "r²SCAN", "program": "dft", "energy_above_hull_meV_per_atom": 166, "magnetic_order": "ferromagnetic"}, "notes_on_the_results": {"notes": ["Spin–orbit coupling is added to the collinear state by second variation. In r²SCAN the spin moments within atomic spheres are Nb −0.44, Co 1.73, Ga 0.04 μB.", "The crystal and its order are cubic, so to second order in the coupling no direction is favoured. The fourth-order constant that is left isn't calculated. In a metal it is usually some hundredths of a MJ/m³, but can be much more where an atom has a large orbital moment."]}, "run_times": {"this_property": ["r²SCAN single point with force-theorem magnetic anisotropy (6 atoms, 8×8×8 k-mesh, spin-polarised): 49 s on 4 vCPUs (Intel Xeon)."]}}